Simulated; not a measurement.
{"step": "MoOCl4* + Al* → MoOCl3* + AlCl*", "face": "Mo(111)", "about": "Part of a network of reactions for the thermal atomic layer deposition of Mo on itself. The slab was cut from the crystal at rev-vdW-DF2's lattice (a = 3.149 Å), and is 9.7 Å thick, with its lowest 50% of atoms held. In rev-vdW-DF2 its surface energy is 8% above that of the lowest face that was tried, (110). In rev-vdW-DF2's tests of this slab with Cl, CO and an adatom, a finer k-mesh than the energies' moved an energy of adsorption by up to 0.03 eV (1.5%), a wider cell (where the site was the same) by 0.010 eV (0.6%), and more held layers by 0.06 eV (3.7%), where the percentages are of those energies' mean size.", "method": "Plane-wave PAW DFT in our DFT code. rev-vdW-DF2 made the structures and vibrations, from starts that learned potentials proposed, and r²SCAN+rVV10, optB88-vdW and RPBE are single points on those structures. optB88-vdW is close kin to rev-vdW-DF2, so their agreement shows little, and RPBE has no dispersion, so it binds large fragments too weakly. A star marks what is adsorbed. Each fragment is alone in its cell on a clean face, where a film that grows is crowded and rough. Energies are electronic, with no zero-point energy unless they say so. The slab is Mo84, with its lowest 42 atoms held, in a cell of 1.20 nm² by 27.5 Å, with a dipole correction. Its k-mesh is 2×2 shifted for structures and 3×3 shifted for energies, which are extrapolated from a Gaussian smearing of 0.2 eV. Each energy had a search for lower electronic states. rev-vdW-DF2's also tested for a magnet, and the other methods have spin only where it found one. Wavenumbers are with the slab held still, so by the reduced mass the stretch of a bond to one of its atoms is too low, by up to about half where that atom is much the lighter. Reactants and products are each at their lowest found, and apart, from runs that aren't among those timed here. For a metal complex that any cycle doses, a whole silane, H2, O2, O3 and N2O, that is only among the forms in which it lands from the gas. Atoms count as bonded within 1.22 times the sum of their covalent radii plus 0.1 Å, and hollows of different stacking aren't told apart.", "search": "The learned potential PET-MAD began 36 scans and 80 guesses with the bonds half made, and refined the lowest, which it also tried at 24 other places. Another learned potential climbed from 32 copies of the lowest tops. DFT tried 2 of the lowest paths, and a lower one may exist. Moves between sites and conformers are taken to be faster than the step. One calculator jumped between all these structures, which is the likely cause of any warning on its trajectory's energy.", "known_errors": ["Against 15 barriers of small molecules on Ru, Rh, Ir and NiAl, derived from measurements (three are those of functionals that match molecular beams, one of them RPBE), the mean absolute error was 0.41 eV (46% of the mean size) in rev-vdW-DF2, 0.50 (55%) in r²SCAN+rVV10, 0.35 (39%) in optB88-vdW and 0.16 (18%) in RPBE. On average rev-vdW-DF2 put the 7 from the gas 0.56 eV (77%) too low, the 5 splittings on the surface 0.29 eV (31%) too low and the 3 recombinations 0.28 eV (22%) too high. In rev-vdW-DF2, 29 differences between them of over 0.2 eV (0.87 on average) were 58% off, and 86% had the right sign. So rev-vdW-DF2 missed our pass mark (0.2 eV and 25%, with differences under 50% off and 85% right in sign). RPBE met it. Trends between faces are barely tested. No measured case had a halogen, a precursor or a large ligand, or was on Mo or a silicide.", "In all 26 whole reactions that were checked against tabulated enthalpies (of metal halides, carbonyls and RuO₄), all four methods put the way from the gaseous precursor to the film too far uphill, by a mean 1.6 to 1.9 eV a molecule (47% to 57% of the mean size). Their spread doesn't show this error, and how it's shared among the steps is unknown.", "A random 162 steps were searched again on PET-MAD alone, about three times as hard and from another seed. In rev-vdW-DF2 its top was over 0.1 eV lower (about 14% of a typical barrier) in 24, and that much higher in 11. Only 10 of the lower ones were converged saddles that lead to the products, and those were at most 0.5 eV lower.", "As a test of the program alone, VASP made r²SCAN+rVV10 single points on the same structures for 1099 steps of smaller fragments without spin. Its barriers differed from our DFT code's by a mean 0.004 eV (0.6% of their mean size), and by at most 0.03."], "outcome": "On the lowest proposed path DFT couldn't converge this step's saddle, so the barrier is only an estimate, which may be too high or too low. The top is no stationary point: DFT relaxed it with its reacting coordinates held where PET-MAD's path was highest, and with springs on any other bond within the adsorbate that was about to part. ", "in_rev-vdW-DF2": {"apart": {"Al*": "Al to 7 Mo", "AlCl*": "Al to 7 Mo; Cl to 1 Mo"}, "along_the_path": {"before": {"eV_against_the_top_on_the_structures_mesh": -0.45, "parting_Mo1–Cl5_Å": 2.77, "forming_Cl5–Al7_Å": 3.59, "bonded": "Mo to 7 Mo; Cl to 2 Mo (×3); O to 1 Mo; Al to 7 Mo"}, "top": {"eV_against_the_top_on_the_structures_mesh": 0.0, "parting_Mo1–Cl5_Å": 2.84, "forming_Cl5–Al7_Å": 2.55, "bonded": "Mo to 6 Mo; Cl to 2 Mo (×3); O to 1 Mo; Al to 7 Mo"}, "after": {"eV_against_the_top_on_the_structures_mesh": -2.38, "parting_Mo1–Cl5_Å": 4.95, "forming_Cl5–Al7_Å": 2.35, "bonded": "Mo to 7 Mo; Cl to 2 Mo; Cl to 3 Mo; Cl to 1 Mo (×2); O to 1 Mo; Al to 7 Mo"}}, "at_the_top": {"bonds_to_the_slab_Å": {"Mo1–Mo(s)": [2.75, 2.97, 2.98, 3.12, 3.18, 3.23], "Cl2–Mo(s)": [2.48, 2.54], "Cl3–Mo(s)": [2.51, 2.53], "Cl5–Mo(s)": [2.54, 2.65], "O6–Mo(s)": [1.83], "Al7–Mo(s)": [2.63, 2.64, 2.81, 2.9, 2.94, 2.98, 3.25]}, "own_bonds_Å": {"Mo1–Cl2": 2.53, "Mo1–Cl3": 2.52, "Mo1–Cl4": 2.39, "Mo1–Cl5": 2.84, "Mo1–O6": 1.97, "Cl5–Al7": 2.55}, "bader_charge_e": -1.47, "bader_charges_e": {"Mo1": 1.12, "Cl2": -0.57, "Cl3": -0.56, "Cl4": -0.52, "Cl5": -0.69, "O6": -0.92, "Al7": 0.67}, "work_function_eV": {"clean": 4.27, "with_it": 5.14}, "d_band_centre_of_the_bonded_atoms_when_clean_eV": -0.17, "largest_move_of_a_slab_atom_Å": 0.25, "wavenumbers_cm-1": "70i 49 96 108 117 126 139 160 166 175 197 202 212 230 238 249 267 279 309 466 669", "structure_Å": "Mo1 0.00 0.00 1.45; Cl2 1.80 -1.75 1.76; Cl3 -2.05 1.43 1.76; Cl4 0.24 0.27 3.81; Cl5 1.50 2.38 1.82; O6 -1.19 -1.49 1.93; Al7 1.07 4.76 0.99; Mo(s) 0.25 0.15 -1.51; Mo(s) -2.24 0.62 -0.63; Mo(s) 1.07 -2.23 -0.62; Mo(s) -0.54 2.62 0.15; Mo(s) 2.86 -0.27 0.09; Mo(s) -1.52 -1.90 0.17; Mo(s) 2.01 2.13 -0.66; Mo(s) 1.11 4.55 -1.62; Mo(s) -1.39 5.07 -0.66; Mo(s) 2.76 6.45 -0.71; Mo(s) 0.24 7.07 0.03; Mo(s) 3.72 4.09 0.04"}}, "notes": ["MoOCl4* has no energy, as it relaxed to MoOCl* + 3 Cl*.", "MoOCl3* has no energy, as it relaxed to MoOCl* + 2 Cl*.", "Past the top further bonds part, to give MoOCl* + AlCl* + 2 Cl*, so the path doesn't end at the equation's products, and any backward rate follows only from detailed balance."], "run_times": ["a search for a fragment's poses with the learned potential PET-MAD (90 atoms): 1,105 s on 16 vCPUs (AMD EPYC).", "a search for a step's saddles with the learned potential PET-MAD (91 atoms): 2,763 s on 16 vCPUs (Intel Xeon).", "rev-vdW-DF2 search for a saddle and its ends in our DFT code, with the learned potential PET-MAD choosing the steps (91 atoms): 7,109 s on 16 vCPUs (AMD EPYC).", "rev-vdW-DF2 relaxation of a slab in our DFT code (84 atoms): 71 s on 16 vCPUs (Intel Xeon).", "rev-vdW-DF2 single point on a slab in our DFT code, with a search for lower electronic states, 3 runs (84 to 91 atoms): 73 to 595 s each on 16 vCPUs (AMD EPYC, Intel Xeon).", "r²SCAN+rVV10 single point on a slab in our DFT code, with a search for lower electronic states, 2 runs (84 to 91 atoms): 220 to 485 s each on 16 vCPUs (AMD EPYC, Intel Xeon).", "optB88-vdW single point on a slab in our DFT code, with a search for lower electronic states, 2 runs (84 to 91 atoms): 70 to 171 s each on 16 vCPUs (AMD EPYC, Intel Xeon).", "RPBE single point on a slab in our DFT code, with a search for lower electronic states, 2 runs (84 to 91 atoms): 80 to 93 s each on 16 vCPUs (AMD EPYC).", "searches for saddles and their ends with a learned potential, and not DFT (91 atoms): 17 s on one shared H100.", "rev-vdW-DF2 force constants of an adsorbate by finite differences in our DFT code, 2 runs (91 atoms): 673 to 1,059 s each on 16 vCPUs (AMD EPYC, Intel Xeon)."]}